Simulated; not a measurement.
{"formula": "FePtBr6", "space_group": "C2/c", "property": "one free layer's structure and bands, and the energy to peel it off the crystal", "method": {"name": "r²SCAN+U+rVV10 (U = 2.5 eV on Fe), with HSE06 for the gap that is marked so", "program": "dft", "known_error": "Layers with moments or a Hubbard U are all but untested against measurement, and in our tests of r²SCAN+rVV10 on others its exfoliation energies lay within the wide scatter of measurements for three crystals and 35% under the one measurement for a fourth, the gaps of 11 monolayers were on average a fifth narrower than tunnelling spectra give on a substrate (which itself narrows them), and the ionisation energies of three dichalcogenides were within 0.15 eV of the usual values on a substrate, so that with the narrow gaps their affinities came out 0.4 to 0.6 eV too large, while wide-gap BN's ionisation energy was 1.5 eV too small. Those tests were all without HSE06."}, "notes": ["The layer's gap and levels depend on the Hubbard U, and on the program: in our tests on three such layers, two programs' gaps differed by 0.03 to 0.5 eV.", "The layer's other figures leave out spin–orbit coupling.", "The free layer keeps the order of spins that it has within the crystal, though the crystal as a whole is antiferromagnetic, and no other was tried.", "The shortest contact between the crystal's layers is Br–Br.", "The layer was relaxed with about 14 Å of vacuum between its images, keeping its symmetry, and wasn't tested for distortions or unstable vibrations. Its cell is converged to about 0.3% by its stress, with any steps made between relaxations in fixed cells.", "The space group and the ground state are the bulk crystal's, as are the sizes of the errors in the later notes, though their warnings about the method hold for the layer too.", "The remaining notes are on the crystal's structure and ground state.", "The crystal's structure is within 0.1 Å of space group P-31c.", "In our tests on five chlorides and bromides, the gap in r²SCAN with a U was up to 1.5 eV too narrow.", "r²SCAN+U+rVV10 can choose the wrong magnetic order, or give one to a crystal that really has none.", "With a U, an order of the d orbitals can distort a crystal far more than it really does."], "caution": "Some of these results are doubtful; see the notes after them.", "structure": {"free_layer": {"layer_group_in_its_standard_setting": "c211", "cell": {"a": 6.469, "b": 6.469, "gamma": 119.97}, "columns": ["element", "x", "y", "height_Å", "moment_within_its_sphere_μB"], "atoms": [["Fe", 0.9977, 0.0023, 0.0, 3.63], ["Pt", 0.3328, 0.6672, 0.0, 0.0], ["Br", 0.6481, 0.6766, -1.453, 0.03], ["Br", 0.0252, 0.3502, -1.443, 0.03], ["Br", 0.323, 0.9751, -1.443, 0.03], ["Br", 0.0249, 0.677, 1.443, 0.03], ["Br", 0.6498, 0.9748, 1.443, 0.03], ["Br", 0.3234, 0.3519, 1.453, 0.03]], "relaxed_in": "r²SCAN+U+rVV10 (U = 2.5 eV on Fe)"}, "bulk_crystal": {"cell": {"a": 6.473, "b": 11.204, "c": 11.99, "beta": 90.09}, "sites": [["Fe", "4e", 0, 0.0015, 0.25], ["Pt", "4e", 0, 0.6665, 0.25], ["Br", "8f", 0.15, 0.1746, 0.8704], ["Br", "8f", 0.1628, 0.4868, 0.8711], ["Br", "8f", 0.1875, 0.162, 0.3704]], "relaxed_in": "r²SCAN+U+rVV10 (U = 2.5 eV on Fe)", "starting_structure": "a guess, made by putting other elements into another crystal's structure, and relaxing or resizing it with learned potentials"}}, "values": {"exfoliation_energy_meV_per_Å2": 14.7, "exfoliation_energy_meV_per_atom": 66, "layer_band_gap_eV": 1.58, "layer_gap_is_direct": true, "layer_valence_top_at": "a point 0.6 of the way from Γ to K", "layer_conduction_bottom_at": "a point 0.6 of the way from Γ to K", "layer_band_gap_hse06_eV": 2.13, "layer_band_gap_with_spin_orbit_eV": 1.58, "layer_ionisation_energy_eV": 6.76, "layer_electron_affinity_eV": 5.18, "layer_magnetic_order": "ferromagnetic", "layer_net_moment_μB_per_formula_unit": 4.0, "layer_thickness_between_outermost_nuclei_Å": 2.91, "layer_strain_when_freed_percent": 0.0, "layer_spacing_in_the_crystal_Å": 5.99, "shortest_contact_between_layers_Å": 3.76}, "ground_state": {"method": "r²SCAN+U+rVV10", "program": "dft", "energy_above_hull_meV_per_atom": 0, "magnetic_order": "antiferromagnetic"}, "notes_on_the_results": {"notes": ["Where the edges lie is less sure than the gap, since other valleys may come close.", "In HSE06, by the DFT code, at the same positions and without spin–orbit coupling, the layer's gap is 2.13 eV. The crystal's gap in HSE06 is 1.99 eV.", "In the DFT code's r²SCAN+U+rVV10, the layer's gap is 1.58 eV with spin–orbit coupling and 1.58 eV without. The run with the coupling was started with the spins along the layer's normal.", "Its electrons with a Hubbard U keep the orbitals that they fill in the crystal.", "The remaining notes are on the crystal's structure and ground state.", "The crystal's relaxation began in space group P-31c with 16 atoms in the primitive cell, and didn't keep that symmetry."]}, "run_times": {"this_property": ["r²SCAN+U+rVV10 single point, 9 runs (16 atoms, 48 k-points, spin-polarised): 11 to 54 s each on 16 vCPUs (AMD EPYC), summing to 4.7 min.", "r²SCAN+U+rVV10 single point, 2 runs (8 atoms, 16 k-points, spin-polarised, cell with vacuum): 94 s to 1.8 min each on 4 vCPUs (Intel Xeon).", "r²SCAN+U+rVV10 relaxation in a fixed cell, 3 runs (8 atoms, 16 k-points, spin-polarised, cell with vacuum): from 14 s (5 steps) to 19 s (4 steps) on 16 vCPUs (AMD EPYC), summing to 48 s.", "r²SCAN+U+rVV10 single point with band energies, 7 runs (8 atoms, spin-polarised, cell with vacuum): from 16 s (16 k-points, bands at 42 k-points) to 63 s (16 k-points, bands at 60 k-points) on 16 vCPUs, summing to 3.7 min.", "HSE06 single point with band energies, 2 runs (spin-polarised): 53 s (8 atoms, 12 k-points, bands at 5 k-points, cell with vacuum) and 1.9 min (16 atoms, 24 k-points, bands at 4 k-points) on 16 vCPUs (AMD EPYC).", "r²SCAN+U+rVV10+SOC single point with band energies (8 atoms, 12 k-points, bands at 21 k-points, cell with vacuum): 23 s on 16 vCPUs (AMD EPYC).", "Together these used 3.5 vCPU-hours."]}}